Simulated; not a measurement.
{"material": "amorphous Ga₂O₃ on SiGe", "family": "amorphous insulators on silicon, germanium and other cubic channels", "design": {"channel": "SiGe", "host": "Ga", "guest": null, "share": 0.3, "nitrogen": 0}, "what": "band alignment of amorphous Ga₂O₃ and SiGe(001), as the mean of 10 stacks", "method": "A stack is periodic, with two abrupt interfaces on SiGe(001), and has no native oxide, interlayer, hydrogen or fixed charge. The insulator has just enough extra anions to take the electrons of the faces' cut bonds. The channel is an unstrained, ordered cell of eight atoms, and not a random alloy. The insulator was melted and quenched between the faces by the learned potential PET-MAD, with every mass set to 25 u, under restraints that keep the channel whole, its back bonds free of anions, the anions apart and the film unpolarised. Then r²SCAN relaxed it for up to about eight steps at one k-point, with the channel's inner planes held, and lined up the two sides by the potentials at their atoms. The insulator's edges are medians over 6 cells of the glass alone, which PET-MAD quenched and r²SCAN relaxed. They are from PBE0 with 1/ε∞ of exact exchange, in one snapshot of PET-MAD's zero-point and 300 K vibrations. The channel's edges are HSE06's at r²SCAN's lattice, with the valence edge raised as spin–orbit coupling raises r²SCAN's. The code is our DFT code, but for the channel's lattice and spin–orbit shift and the glass's ε∞, which are VASP's. The optical permittivity is from r²SCAN in VASP.", "check_against_measurements": {"summary": "This method failed its check, against internal photoemission from one group on 12 channels and photoemission from seven groups on silicon. Between channels, a change in the insulator's conduction edge over the channel's valence edge was 0.68 eV off (root mean square), where 0.5 was allowed and predicting no change gives 0.70. A change of insulator was 0.69 eV off for electrons, against 0.64, and 0.87 for holes, against 0.92. Without silica, both were about twice as far off as predicting no change. Against internal photoemission, the conduction edges of insulators other than silica lay 0.5 eV too low on silicon, on average, and 0.5 eV too high on germanium. Barriers for holes were 0.7 eV too high on average, and Al₂O₃'s and HfO₂'s on silicon 0.9 to 2.3 eV too high. Nine of the alloy channels weren't compared, SiGe among them. The channel's gap, which the barrier for electrons subtracts, is unchecked, as are the density, the permittivity and the bonds.", "properties": {}}, "caveats": ["The potential feels no long-range field, and it sets where the ions near the interface end up, and so the interface's dipole. Melting eight pairs again in r²SCAN moved their mean barriers by up to 0.7 eV, and the standard errors leave that out.", "A stack has a gap if r²SCAN gives it over 0.3 eV at its one k-point. The others are averaged in, and the mean is unsound if they are the majority.", "By our own rule, a cell is partly crystallised if its cations' strongest Bragg peak is over half a perfect crystal's. Glassy ones have 0.15 to 0.4 of it, and some lie between.", "The hybrid's gaps of these glasses can miss those of real films by about 2 eV either way. Silica's is 9.9 eV against a measured 8.9 (Afanas'ev and Stesmans, 2000)."], "percent_of_stacks_with_a_gap": 20.0, "channel_gap_ev": 0.881, "values": {"electron_barrier_ev": null, "hole_barrier_ev": null, "insulator_gap_ev": 4.686, "density_g_cm3": 4.987, "optical_permittivity": 3.396}, "standard_errors_of_sampling": {"electron_barrier_ev": 0.126, "hole_barrier_ev": 0.112, "insulator_gap_ev": 0.081, "density_g_cm3": 0.094, "optical_permittivity": 0.054}, "standard_deviation_between_stacks_ev": 0.347, "with_the_glass_edges_from": {"r2scan": {"electron_barrier_ev": null, "hole_barrier_ev": null}, "hse06": {"electron_barrier_ev": null, "hole_barrier_ev": null}, "dielectric_dependent_pbe0_at_rest": {"electron_barrier_ev": null, "hole_barrier_ev": null}}, "partly_crystallised_but_counted_with_the_rest": {"stacks": "0 of 10", "cells_of_the_glass": "0 of 6"}, "definitions": "The barrier for holes is the channel's valence edge less the insulator's, and that for electrons is the insulator's conduction edge less the channel's. By our own rule, the glass's valence edge passes over one filled level for every 20 anions, which in oxides usually puts it 0.2 to 0.7 eV under the highest, and with nitrogen can put it further. Its conduction edge passes over up to as many empty levels that are spread over fewer than ten atoms.", "notes_on_the_results": {"why_null": "Most of this design's stacks have no gap, so charge can cross their interfaces and pin the line-up. The mean barriers are left null, as are those of each stack with no gap."}, "run_times": ["r²SCAN and HSE06 on the channel's crystal in our DFT code (8 atoms): 40 s on 16 vCPUs (AMD EPYC).", "melt, quench and vibrations of the glass with PET-MAD, 6 runs (125 atoms): 2,142 to 2,286 s each on 4 vCPUs (AMD EPYC).", "r²SCAN relaxation of the glass in our DFT code, 6 runs (125 atoms): 135 to 645 s each on 16 vCPUs (AMD EPYC, Intel Xeon).", "levels of the glass in our DFT code, once with HSE06 and twice with dielectric-dependent PBE0, 6 runs (125 atoms): 434 to 827 s each on 16 vCPUs (AMD EPYC).", "melt and quench of the insulator on the channel with PET-MAD, 10 runs (249 atoms): 562 to 6,340 s each on 16 vCPUs (AMD EPYC, Intel Xeon).", "r²SCAN relaxation of the stack in our DFT code, 10 runs (249 atoms): 176 to 608 s each on 16 vCPUs (AMD EPYC, Intel Xeon)."]}